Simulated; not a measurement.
{"material": "amorphous Ge₄₂Sb₂₄Se₂₃Te₁₁", "nominal_atomic_percent": {"Ge": 42.0, "Sb": 24.0, "Se": 23.0, "Te": 11.0}, "how_its_cells_were_made": "A learned potential (a NEP) cooled 6 melts of about 100 atoms (starting temperature 1200 K) at 0.7 K/ps, under 0.3 GPa, and another, PET-MAD, annealed them. VASP, in r²SCAN+rVV10 without spin, then relaxed each glass's atoms and volume at 0 K. The melts were cooled under a load, which was chosen to bring six trial glasses near their measured densities. So fast a quench leaves more disorder than a real glass has, and the composition may really crystallise or unmix.", "cells": 6, "density": {"method": "The volume that VASP's r²SCAN+rVV10 gave after the learned potential's quench.", "known_error": "It was about 4% under the measured density in 32 chalcogenide glasses and films.", "g_per_cm3": 5.36}, "thermal_conductivity": {"method": "Calculated by the harmonic theory of Allen and Feldman, in r²SCAN+rVV10 without spin, by our plane-wave PAW DFT code. That relaxed each cell's atoms again at its volume, to 0.003 eV/Å, and found its force constants by perturbation theory, at 300 eV and Γ. They were interpolated to 4×4×4 wavevectors. The long-ranged forces of the Born charges are left out in every cell, and the levels there are smeared by 0.05 eV. A mode's diffusivity sums its couplings to the others by the heat flux, and we gave that sum's delta function a Gaussian's standard deviation of 0.38 to 0.39 meV, which is four spacings of the lower half of the modes. The modes have Bose–Einstein statistics, and the structure is frozen at every temperature. Anharmonicity, the long free paths of sound waves, any electrons' heat and a film's interfaces are left out.", "known_error": "It usually reads low, and it failed its check on changes. For about 35 chalcogenide glasses and films at room temperature, it gave a median of about 0.75 of the measured value, and 0.6 to 1.15 for eight in ten. Most bulk selenides read about 0.7, as did Ge₂Sb₂Te₅, the best-measured film, while one laboratory's films and two Te-rich glasses mostly read high. It followed the changes among bulk Ge–Ga–Se glasses, but among like tellurides it did worse than assuming none. Other temperatures are unchecked, and many such glasses soften or crystallise below 600 K.", "numerical_tests": "In tests on about ten chalcogenide cells, another k-point moved the value at 300 K by up to 4%, and the recommended 500 eV by about 1% at most. Leaving out the Born charges' forces lowered it by 2 to 6%. VASP's force constants, with our own sum, gave 7% more in one cell. Twice the atoms moved GeSe₂'s by −1 ± 3%.", "at_300_k_w_per_m_k": 0.174, "its_standard_error_over_the_cells": 0.004, "by_cell_at_300_k_w_per_m_k": {"1": 0.163, "2": 0.163, "3": 0.179, "4": 0.182, "5": 0.169, "6": 0.186}, "thermal_diffusivity_at_300_k_mm2_per_s": 0.125, "by_temperature_w_per_m_k": {"100 K": 0.158, "150 K": 0.167, "200 K": 0.171, "250 K": 0.173, "300 K": 0.174, "400 K": 0.175, "500 K": 0.175, "600 K": 0.176}, "notes_on_the_results": {"cautions": ["Cell 5: Its response to a field was very uneven, or off by over 10% by the program's estimate, so it was run again without the field."]}}, "minimum_thermal_conductivity": {"method": "Cahill and Pohl's formula, for comparison, with the speeds of sound from Voigt's averages of VASP's r²SCAN+rVV10 elastic constants. For those a learned potential proposed how the ions follow a strain.", "known_error": "It reads high. For about 35 chalcogenides, the value at 300 K was a median 1.3 times the measured one, and 1.1 to 2.1 for eight in ten. Such cells' Young's moduli average about 14% under the measured ones, so the speeds are probably a little low.", "longitudinal_and_transverse_speeds_km_per_s": [2.93, 1.66], "at_300_k_w_per_m_k": 0.36, "at_high_temperature_w_per_m_k": 0.37}, "thermodynamics": {"method": "Our harmonic sums over the same r²SCAN+rVV10 modes of our DFT code, at constant volume.", "known_error": "They weren't checked against measurements. They leave out anharmonicity, expansion, the glass transition and the configurational entropy.", "heat_capacity_j_per_g_k": {"100 K": 0.198, "150 K": 0.232, "200 K": 0.247, "250 K": 0.255, "300 K": 0.26, "400 K": 0.265, "500 K": 0.267, "600 K": 0.268}, "vibrational_entropy_at_300_k_j_per_k_and_mole_of_atoms": 41.9, "zero_point_energy_mev_per_atom": 24.5}, "vibrations": {"method": "Our sums over the same harmonic r²SCAN+rVV10 modes and Allen–Feldman diffusivities of our DFT code, with the cells pooled. A participation ratio is 1 where all atoms share a mode's energy equally.", "known_error": "They weren't checked against measurements. In four cells of various glasses, VASP's wavenumbers agreed within about 5 cm⁻¹ (root mean square). So small a cell describes the lowest band poorly, and overstates a localised mode's participation ratio.", "columns": ["per cent of the modes", "their mean diffusivity in mm²/s", "per cent of the conductivity at 300 K", "their mean participation ratio at Γ"], "by_wavenumber_per_cm": {"0 to 20": [1.3, 0.707, 7.4, 0.21], "20 to 40": [7.3, 0.328, 20.1, 0.39], "40 to 60": [12.0, 0.239, 24.0, 0.46], "60 to 80": [13.5, 0.185, 20.7, 0.48], "80 to 100": [10.5, 0.13, 11.3, 0.43], "100 to 120": [6.0, 0.08, 4.0, 0.29], "120 to 140": [5.5, 0.066, 3.0, 0.25], "140 to 160": [7.3, 0.051, 3.0, 0.22], "160 to 180": [6.8, 0.042, 2.2, 0.2], "180 to 200": [6.2, 0.026, 1.3, 0.15], "200 to 220": [6.7, 0.022, 1.1, 0.13], "220 to 240": [6.0, 0.02, 0.9, 0.12], "240 to 260": [5.1, 0.017, 0.6, 0.11], "260 to 280": [4.1, 0.011, 0.3, 0.09], "280 to 300": [1.5, 0.005, 0.1, 0.05], "300 to 320": [0.1, 0.0, 0.0, 0.03]}}, "run_times": ["r²SCAN+rVV10 relaxation, perturbation theory and Allen–Feldman sums in our DFT code, 6 runs (100 atoms): 799 to 1,171 s each on 16 vCPUs (AMD EPYC).", "r²SCAN+rVV10 relaxation, perturbation theory with a field and Allen–Feldman sums in our DFT code (100 atoms): 982 s on 16 vCPUs (AMD EPYC)."]}